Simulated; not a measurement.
{"formula": "RhZn2In", "space_group": "I4/mmm", "property": "electric field gradients and quadrupole couplings", "method": {"name": "r²SCAN", "program": "dft", "known_error": "In our tests on 74 crystals, 83 quadrupole couplings of various elements lay typically 10% from the measured ones, and within 25% four times in five, though small ones can be far off."}, "notes": ["The gradients are for atoms at rest. Vzz is the tensor's principal value of largest size. A coupling is the size of eQVzz/h, for the isotope's tabulated quadrupole moment Q (Stone, IAEA, INDC(NDS)-0833, 2021).", "Spin–orbit coupling is left out, which can move the gradients at and beside In. In our tests it moved some heavy elements' by next to nothing, and Bi's in Bi₂Se₃ by over half."], "caution": "Some of these results are doubtful; see the notes after them.", "values": {"sites": {"Rh": {"Vzz_1e21_V_per_m2": -4.79, "asymmetry": 0.0}, "Zn": {"Vzz_1e21_V_per_m2": -2.29, "asymmetry": 0.0, "isotope": "67Zn", "quadrupole_coupling_size_MHz": 6.76, "highest_NQR_line_MHz": 2.03}, "In": {"Vzz_1e21_V_per_m2": 14.6, "asymmetry": 0.0, "Vzz_axis": "along c", "isotope": "115In", "quadrupole_coupling_size_MHz": 272, "highest_NQR_line_MHz": 45.3}}}, "structure": {"cell": {"a": 3.829, "c": 8.397}, "sites": [["Rh", "2a", 0, 0, 0], ["Zn", "4d", 0, 0.5, 0.25], ["In", "2b", 0, 0, 0.5]], "relaxed_in": "r²SCAN", "starting_structure": "a calculated one from the Alexandria database"}, "ground_state": {"method": "r²SCAN", "program": "dft", "energy_above_hull_meV_per_atom": 100, "magnetic_order": "none"}, "notes_on_the_results": {"notes": ["By Löwdin's projections, In's p orbital along the axis of Vzz holds 0.96 electrons, and the two across it 0.91 each on average. These counts move charge from anions to cations, so they compare only between sites with like neighbours, and to about 0.03 electron. In our tests an imbalance of under 0.2 electron followed the gradient poorly.", "At Rh and Zn, a coarser mesh of k-points may change the gradient by up to a quarter, or by 0.04 × 10²¹ V/m² where it is small."]}, "run_times": {"this_property": ["r²SCAN single point with electric field gradients (4 atoms, 16,200 k-points): 43 s on 16 vCPUs (Intel Xeon).", "r²SCAN single point with electric field gradients (4 atoms, 6,615 k-points): 39 s on 4 vCPUs (Intel Xeon).", "r²SCAN single point (4 atoms, 3,456 k-points): 40 s on 4 vCPUs (Intel Xeon).", "Together these used 17 vCPU-minutes."]}}